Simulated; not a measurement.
{"formula": "Li2BaI4", "space_group": "I-42d", "property": "orbital make-up of the electronic states", "method": {"name": "r²SCAN+rVV10, with Löwdin's projections of the states", "program": "our DFT code", "known_error": "In our tests on 61 crystals, our DFT code and VASP agreed within 0.05 eV on a centre and 1 point on a share nine times in ten, but another choice of orbitals often changes a share by 10 to 60% of itself, and typically moves a centre by 0.1 eV, or by 0.3 for an early metal's d and 0.7 for a metal's p."}, "notes": ["Our DFT code projects the states on free atoms' orbitals, made orthogonal by Löwdin's method, and our own script averages over energy, so counts and shares are approximate.", "A shell's centre is the mean energy of the middle 80% of its filled states, over all its element's atoms, and its marks are the means around their 10% and 90% points. Its count includes its share of the bonds, so a formally empty shell has one too.", "Energies are from the valence-band top, and states are counted down to −17 eV. A shell may have gaps between its marks, so its centre is a mean and needn't be a level. Weight in a distant band can pull a mark far out, and the centre too.", "The shares of the highest filled and the lowest empty state are means over any states that are degenerate with them. Those within 0.3 eV can differ, since a flatter band nearby can outweigh that state.", "The rest of the states lies in shells that aren't named, such as most elements' outer s, or in no orbital, as between the atoms. At the lowest empty state it is so large that the named shells are a poor description. Most metals' empty p shells aren't projected on, so their neighbours' counts and shares take in part of that weight.", "The empty d shell of Ba is projected on for the shares, and not for the counts.", "The d shell of Ba is wide enough to take in part of the neighbours' states, so its weight in the filled states can be too high.", "These states are calculated without spin–orbit coupling, which would split Ba 5p and I 5p.", "The remaining notes are on the crystal's structure and ground state.", "The gap of a halide in r²SCAN+rVV10 is typically 25 to 35% too narrow, by our tests.", "With spin–orbit coupling a gap in r²SCAN+rVV10 is usually too narrow, so it needn't be nearer the real one than the gap without."], "values": {"filled_shells": {"Ba 5p": {"electrons_per_atom": 6.0, "centre_eV": -12.28, "lower_mark_eV": -12.5, "upper_mark_eV": -11.2}, "I 5p": {"electrons_per_atom": 5.7, "centre_eV": -1.26, "lower_mark_eV": -2.3, "upper_mark_eV": -0.4}}, "shares_within_0.3_eV_of_the_valence_band_top_percent": {"I 5p": 97, "Ba 5d": 1, "the rest": 2}, "shares_within_0.3_eV_of_the_conduction_band_bottom_percent": {"Ba 5d": 72, "I 5p": 3, "the rest": 25}, "shares_of_the_highest_filled_state_percent": {"I 5p": 97, "Ba 5d": 2, "the rest": 1}, "shares_of_the_lowest_empty_state_percent": {"Ba 5d": 17, "I 5p": 2, "the rest": 81}}, "structure": {"cell": {"a": 10.834, "c": 8.946}, "sites": [["Li", "8d", 0.4364, 0.25, 0.125], ["Ba", "4a", 0, 0, 0], ["I", "16e", 0.0329, 0.6939, 0.9096]], "relaxed_in": "r²SCAN+rVV10", "starting_structure": "a calculated one from the Alexandria database"}, "ground_state": {"method": "r²SCAN+rVV10", "program": "our DFT code", "energy_above_hull_meV_per_atom": 39, "magnetic_order": "none"}, "notes_on_the_results": {"notes": ["The highest energy at which Ba 5p holds most of the states is −12.19 eV, and the next band begins 0.45 eV above that."]}, "run_times": {"this_property": ["Our DFT code, r²SCAN+rVV10 single point with density of states, 2 runs (14 atoms, 4×4×4 k-mesh, 8×8×8 k-mesh for the density of states): 67 to 82 s each on 16 vCPUs (Intel Xeon).", "Of these, the runs added for the analysis of the shells (methods run: r²SCAN+rVV10) used 18 vCPU-minutes.", "Of these, the runs added for the analysis of the band edges (methods run: r²SCAN+rVV10) used 22 vCPU-minutes.", "A calculation may also rest on runs that weren't added for it."]}}